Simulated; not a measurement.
{"formula": "LiYbAlF6", "space_group": "P-31c", "property": "Bader charges", "method": {"name": "r²SCAN, with Bader's analysis of the density", "program": "our DFT code", "known_error": "In our tests on over 100 crystals, our DFT code's and VASP's mean charges of an element differed by 0.01 e in the median, and by about 0.3 e at most, in perchlorates, where our DFT code's match a calculation with all the electrons."}, "notes": ["A Bader charge is not an oxidation state: in a salt it's usually smaller, and in an alloy it also counts how the atoms share the space.", "Our own script averages the atoms' charges, and gives any maximum of the density on a bond between two like atoms of a non-metal or metalloid to those atoms.", "The values leave out spin–orbit coupling.", "The remaining notes are on the crystal's structure and ground state.", "r²SCAN binds trivalent Yb too weakly, by about 0.6 eV for each Yb atom beyond its usual error, and divalent YbCl₂ by 0.4, in our tests against measurement.", "r²SCAN puts ytterbium's filled 4f states too high, so the real gap may be much wider than r²SCAN's.", "With spin–orbit coupling a gap in r²SCAN is usually too narrow, so it needn't be nearer the real one than the gap without."], "structure": {"cell": {"a": 5.019, "c": 9.845}, "sites": [["Li", "2c", "1/3", "2/3", 0.25], ["Yb", "2b", 0, 0, 0], ["Al", "2d", "2/3", "1/3", 0.25], ["F", "12i", 0.0287, 0.3797, 0.6453]], "relaxed_in": "r²SCAN", "starting_structure": "a calculated one from the Materials Project"}, "values": {"mean_charges_e": {"Li": 0.92, "Yb": 1.73, "Al": 2.64, "F": -0.88}, "mean_basin_volumes_Å3": {"Li": 2.8, "Yb": 15.6, "Al": 3.0, "F": 14.3}}, "ground_state": {"method": "r²SCAN", "program": "our DFT code", "energy_above_hull_meV_per_atom": 0, "magnetic_order": "none"}, "run_times": {"this_property": ["Our DFT code, r²SCAN single point with Bader charges (18 atoms, 256 k-points): 16 s on 4 vCPUs (AMD EPYC)."]}}